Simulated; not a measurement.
{"formula": "Sr4La2Bi3O2", "space_group": "I4/mmm", "property": "plasma frequency and Fermi velocity", "method": {"name": "r²SCAN+rVV10", "program": "The DFT code and BoltzTraP2 26.3.1", "known_error": "In our tests on 28 metals, its plasma frequencies missed the measured ones by 13% in the median and were mostly too high, most of all in the magnets Fe and FeSn, at 1.7 and 2.6 times the measured."}, "notes": ["BoltzTraP2 interpolated the bands from 198 irreducible k-points. The sums over the Fermi surface are at 300 K, without spin–orbit coupling. The plasma frequency is Drude's, unscreened. All electrons are taken to have one mean free path λ, which isn't calculated. Correlations that make electrons heavier are left out."], "values": {"plasma_frequency_eV": 2.04, "rms_fermi_velocity_1e5_m_per_s": 3.56, "resistivity_times_mean_free_path_1e-16_ohm_m2": 46.2, "lowest_plasma_frequency_eV": 0.2, "highest_plasma_frequency_eV": 2.49, "resistivity_times_mean_free_path_along_best_axis_1e-16_ohm_m2": 30.9, "resistivity_times_mean_free_path_along_worst_axis_1e-16_ohm_m2": null}, "structure": {"cell": {"a": 4.966, "c": 26.746}, "sites": [["Sr", "8g", 0, 0.5, 0.0846], ["La", "4e", 0, 0, 0.3067], ["Bi", "2a", 0, 0, 0], ["Bi", "4e", 0, 0, 0.1792], ["O", "4e", 0, 0, 0.3929]], "relaxed_in": "r²SCAN+rVV10", "starting_structure": "a calculated one from the Alexandria database"}, "ground_state": {"method": "r²SCAN+rVV10", "program": "dft", "energy_above_hull_meV_per_atom": 67, "magnetic_order": "none"}, "notes_on_the_results": {"notes": ["The plasma frequency is 2.49 eV in the ab plane and 0.20 along c, with a root mean square of 2.04. On their own k-mesh, these sums have 0.38 states per eV and atom at the Fermi level.", "The resistivity times λ is 30.9 × 10⁻¹⁶ Ω m² in the ab plane and 3600 along c, with a harmonic mean of 46.2. A product of over 999 isn't given as a value, since it is only rough, and the k-mesh's noise can make it far too low."]}, "run_times": {"this_property": ["r²SCAN+rVV10 single point with band energies, 5 runs (11 atoms, 128 k-points): from 9 s (bands at 35 k-points) to 39 s (bands at 320 k-points) on 16 vCPUs (AMD EPYC), summing to 1.9 min.", "BoltzTraP2, band interpolation and Boltzmann transport, 3 runs (11 atoms, 5 bands): from 2 s (72 irreducible k-points) to 3 s (35 irreducible k-points) on 4 vCPUs (Intel Xeon), summing to 7 s.", "Together these used 31 vCPU-minutes."]}}